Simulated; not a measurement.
{"formula": "Ag2HgGeS4", "space_group": "Pc", "property": "phonon spectrum", "method": {"name": "harmonic phonons by finite displacements in r²SCAN", "program": "The DFT code for the forces and phonopy 4.13 for the dynamical matrices, with our own scripts for the force constants, their interpolation and the sums", "known_error": "In our tests of r²SCAN on insulators without moments, the highest optical frequency at Γ, without any longitudinal shift, was typically 1.3% from the measured one (91 crystals) and the entropy at 298 K 1.2% (62), with nine in ten within about 6 and 4%, but one soft polar mode was 30% too low. Those tests had phonopy's usual interpolation, and not this one, which hasn't been tested against measurement. It's least sure for the softest sound waves, which it can make too stiff or too soft, and so for the displacements, above all in layers, chains or molecules."}, "notes": ["The force constants are from frozen waves at 8 distinct wavevectors, on a superlattice that is at least 13 Å across.", "The LO–TO splitting is from Born charges and ε∞ found by perturbation theory with r²SCAN.", "The optical frequencies at Γ are without the shift of the longitudinal modes.", "The sums over the modes are given whether or not the crystal survives to each temperature, and leave out anharmonicity and thermal expansion.", "An instability between the calculated wavevectors could be missed, as could a weak one to a uniform strain.", "The Debye temperature is that of a Debye spectrum with the same mean frequency, and can lie far from the usual one, which rests on the sound waves.", "Wavevectors q are in the reciprocal axes of the conventional cell.", "The values leave out spin–orbit coupling.", "The remaining notes are on the crystal's structure and ground state.", "r²SCAN puts Cu's and Ag's filled d levels too high, so such a compound's gap is typically 0.6 to 1.1 eV too narrow, and can close."], "structure": {"cell": {"a": 6.661, "b": 6.928, "c": 10.405, "beta": 129.46}, "sites": [["Ag", "2a", 0, 0.1512, 0], ["Ag", "2a", 0.2283, 0.317, 0.7537], ["Hg", "2a", 0.7211, 0.3116, 0.2383], ["Ge", "2a", 0.491, 0.1822, 0.4975], ["S", "2a", 0.1596, 0.1835, 0.5001], ["S", "2a", 0.3676, 0.3322, 0.267], ["S", "2a", 0.6081, 0.1179, 0.9922], ["S", "2a", 0.8278, 0.3295, 0.7285]], "relaxed_in": "r²SCAN", "starting_structure": "a calculated one from the Materials Project"}, "values": {"has_imaginary_modes": false, "highest_frequency_cm-1": 392, "optical_frequencies_at_gamma_cm-1": [23, 24, 30, 31, 36, 38, 39, 42, 55, 56, 58, 59, 61, 68, 82, 108, 114, 121, 124, 140, 148, 191, 198, 203, 209, 215, 222, 225, 228, 232, 240, 249, 255, 256, 266, 273, 278, 349, 352, 358, 360, 366, 368, 371, 379], "highest_longitudinal_frequency_at_gamma_cm-1": 392, "frequencies_at_zone_boundary_cm-1": {"q = (1/2, 1/2, 0)": [20, 24, 29, 30, 31, 33, 34, 36, 38, 42, 53, 55, 57, 58, 62, 63, 90, 92, 130, 132, 134, 135, 137, 139, 196, 198, 203, 203, 225, 226, 231, 231, 237, 240, 254, 254, 259, 261, 266, 268, 346, 346, 364, 369, 370, 372, 376, 385], "q = (0, 1/2, 1/2)": [22, 22, 27, 27, 33, 33, 38, 38, 43, 43, 52, 52, 60, 60, 68, 68, 80, 80, 121, 121, 128, 128, 139, 139, 189, 189, 207, 207, 218, 218, 230, 230, 242, 242, 258, 258, 263, 263, 266, 266, 346, 346, 364, 364, 368, 368, 385, 385], "q = (0, 0, 1/2)": [22, 22, 28, 28, 32, 32, 37, 37, 42, 42, 52, 52, 59, 59, 67, 67, 73, 73, 117, 117, 124, 124, 139, 139, 192, 192, 208, 208, 221, 221, 228, 228, 241, 241, 256, 256, 266, 266, 270, 270, 348, 348, 359, 359, 372, 372, 383, 383], "q = (0, 1/2, 0)": [23, 24, 26, 26, 30, 31, 33, 34, 36, 37, 49, 54, 58, 59, 61, 67, 71, 82, 117, 125, 127, 130, 137, 141, 194, 197, 199, 206, 218, 223, 224, 228, 233, 239, 250, 257, 263, 264, 269, 278, 348, 349, 360, 364, 368, 371, 376, 390], "q = (1/2, 0, 1/2)": [24, 24, 25, 25, 28, 28, 32, 32, 35, 35, 49, 49, 57, 57, 61, 61, 85, 85, 122, 122, 130, 130, 140, 140, 198, 198, 206, 206, 215, 215, 229, 229, 238, 238, 252, 252, 263, 263, 273, 273, 350, 350, 362, 362, 365, 365, 385, 385], "q = (1/2, 0, 0)": [24, 26, 28, 28, 29, 30, 33, 37, 40, 41, 53, 55, 56, 59, 64, 64, 85, 88, 124, 124, 131, 133, 139, 140, 193, 194, 204, 207, 220, 230, 231, 232, 233, 244, 257, 257, 259, 261, 264, 269, 347, 348, 359, 360, 371, 371, 383, 384], "q = (1/2, 1/2, 1/2)": [25, 25, 27, 27, 30, 30, 33, 33, 37, 37, 49, 49, 57, 57, 61, 61, 90, 90, 130, 130, 135, 135, 139, 139, 200, 200, 203, 203, 220, 220, 231, 231, 234, 234, 247, 247, 265, 265, 272, 272, 348, 348, 363, 363, 370, 370, 383, 383]}, "dispersion_cm-1": {"(ζ, 0, 0)": {"ζ = 0": [0, 0, 0, 23, 24, 30, 31, 36, 38, 40, 42, 55, 57, 58, 61, 61, 68, 82, 110, 114, 121, 129, 141, 148, 191, 198, 203, 211, 215, 222, 226, 232, 234, 241, 249, 255, 261, 266, 276, 278, 349, 351, 359, 363, 366, 368, 379, 390], "ζ = 1/4*": [20, 24, 26, 29, 30, 32, 33, 35, 37, 41, 49, 53, 56, 59, 63, 64, 68, 84, 117, 121, 124, 130, 140, 143, 192, 199, 204, 208, 219, 224, 225, 232, 235, 243, 252, 255, 260, 264, 271, 273, 347, 350, 359, 361, 368, 372, 381, 386], "ζ = 1/2": [24, 26, 28, 28, 29, 30, 33, 37, 40, 41, 53, 55, 56, 59, 64, 64, 85, 88, 124, 124, 131, 133, 139, 140, 193, 194, 204, 207, 220, 230, 231, 232, 233, 244, 257, 257, 259, 261, 264, 269, 347, 348, 359, 360, 371, 371, 383, 384]}, "(0, ζ, 0)": {"ζ = 0": [0, 0, 0, 23, 25, 30, 31, 36, 38, 39, 42, 55, 56, 58, 59, 62, 68, 83, 108, 120, 124, 125, 140, 148, 191, 198, 203, 209, 215, 225, 228, 231, 233, 240, 249, 256, 257, 269, 273, 279, 349, 351, 358, 360, 368, 371, 377, 390], "ζ = 1/4*": [17, 18, 25, 25, 29, 33, 34, 36, 39, 40, 43, 52, 56, 59, 60, 63, 68, 83, 113, 123, 125, 128, 138, 145, 194, 198, 201, 207, 216, 224, 228, 229, 233, 240, 249, 256, 259, 267, 271, 278, 348, 351, 360, 362, 368, 371, 376, 390], "ζ = 1/2": [23, 24, 26, 26, 30, 31, 33, 34, 36, 37, 49, 54, 58, 59, 61, 67, 71, 82, 117, 125, 127, 130, 137, 141, 194, 197, 199, 206, 218, 223, 224, 228, 233, 239, 250, 257, 263, 264, 269, 278, 348, 349, 360, 364, 368, 371, 376, 390]}, "(0, 0, ζ)": {"ζ = 0": [0, 0, 0, 23, 24, 30, 31, 36, 38, 39, 42, 55, 56, 58, 61, 61, 68, 82, 114, 118, 121, 124, 140, 148, 191, 198, 203, 210, 215, 222, 225, 232, 232, 243, 255, 256, 258, 266, 274, 278, 349, 352, 359, 366, 368, 371, 379, 381], "ζ = 1/4*": [15, 17, 25, 27, 30, 33, 35, 36, 39, 39, 43, 55, 58, 58, 63, 64, 68, 80, 117, 117, 120, 125, 139, 144, 190, 198, 204, 209, 217, 224, 225, 231, 235, 244, 255, 255, 261, 266, 272, 275, 348, 350, 358, 362, 371, 372, 380, 382], "ζ = 1/2": [22, 22, 28, 28, 32, 32, 37, 37, 42, 42, 52, 52, 59, 59, 67, 67, 73, 73, 117, 117, 124, 124, 139, 139, 192, 192, 208, 208, 221, 221, 228, 228, 241, 241, 256, 256, 266, 266, 270, 270, 348, 348, 359, 359, 372, 372, 383, 383]}}, "density_of_states": {"bin_width_cm-1": 20, "percent_of_modes": [1, 19, 10, 6, 3, 1, 10, 2, 0, 4, 6, 9, 6, 8, 0, 0, 0, 5, 9, 3]}, "mean_frequency_cm-1": 172, "mean_frequency_by_element_cm-1": {"Ag": 67, "Hg": 53, "Ge": 203, "S": 247}, "debye_temperature_of_the_mean_frequency_K": 331, "widest_gap_cm-1": 67, "branch_groups": [{"branches": 18, "range_cm-1": [0, 92], "kinetic_energy_percent": {"Ag": 57, "Hg": 30}}, {"branches": 6, "range_cm-1": [108, 148], "kinetic_energy_percent": {"Ge": 47, "S": 29, "Ag": 18}}, {"branches": 16, "range_cm-1": [189, 279], "kinetic_energy_percent": {"S": 91}}, {"branches": 2, "range_cm-1": [346, 352], "kinetic_energy_percent": {"S": 97}}, {"branches": 6, "range_cm-1": [358, 392], "kinetic_energy_percent": {"S": 70, "Ge": 30}}], "zero_point_energy_meV_per_atom": 32.1, "vibrational_free_energy_meV_per_atom": {"50 K": 30, "100 K": 23, "200 K": -2, "298 K": -37, "600 K": -188, "1000 K": -448}, "vibrational_entropy_J_per_K_mol_atoms": {"50 K": 8.8, "100 K": 17.4, "200 K": 30.2, "298 K": 39.1, "600 K": 55.8, "1000 K": 68.4}, "isochoric_heat_capacity_J_per_K_mol_atoms": {"50 K": 9.6, "100 K": 15.4, "200 K": 21.1, "298 K": 23.0, "600 K": 24.4, "1000 K": 24.8}, "isochoric_specific_heat_at_298_K_J_per_g_K": 0.298, "mean_on_site_force_constant_N_per_m": {"Ag": 43, "Hg": 64, "Ge": 238, "S": 131}, "rms_displacement_along_one_axis_at_298_K_Å": {"Ag": 0.193, "Hg": 0.185, "Ge": 0.108, "S": 0.135}, "rms_displacement_along_one_axis_at_0_K_Å": {"Ag": 0.058, "Hg": 0.049, "Ge": 0.043, "S": 0.055}, "rms_displacement_by_axis_at_298_K_Å": {"Ag": {"a": 0.181, "b": 0.199, "c": 0.198}, "Hg": {"a": 0.179, "b": 0.189, "c": 0.188}, "Ge": {"a": 0.106, "b": 0.108, "c": 0.109}, "S": {"a": 0.129, "b": 0.141, "c": 0.133}}}, "ground_state": {"method": "r²SCAN", "program": "dft", "energy_above_hull_meV_per_atom": 0, "magnetic_order": "none"}, "notes_on_the_results": {"notes": ["For the interpolation, each force constant, apart from the dipoles' part, which is summed by Ewald's method, is shared among its pair's periodic images, with weights that fall as the seventh power of their distance, and the shares are then adjusted to meet Born and Huang's conditions of rotational invariance and zero stress. That leaves the modes at the superlattice's own wavevectors as they were calculated.", "The zone's boundary is listed only where a wave doubles the cell. The softest mode there has 47% of its kinetic energy on Hg, 42% on Ag and 10% on S.", "The dispersion's lines are in the reciprocal axes of the conventional cell, and run from Γ up to the wave that doubles the primitive cell. A point with * is interpolated, which is least sure for the lowest branches, and can make a real mode imaginary, or an imaginary one real. At ζ = 0 the longitudinal modes have their shift for that direction."]}, "run_times": {"this_property": ["r²SCAN single point, 217 runs: from 17 s (16 atoms, 192 k-points) to 1.7 min (32 atoms, 96 k-points) on 16 vCPUs, summing to 3.7 h.", "r²SCAN DFPT permittivity and Born charges with their ground state (16 atoms, 72 k-points, 294-point k-mesh for the density and further k-points of its own for the field's response): 6.9 min on 16 vCPUs (AMD EPYC).", "phonopy, phonon spectrum and thermal properties from given force constants (16 atoms): 4 s on 4 vCPUs (AMD EPYC).", "phonopy, phonon spectrum and thermal properties from given force constants (16 atoms): 23 s on 1 vCPU (Intel Xeon).", "phonopy, phonon density of states from given force constants (16 atoms): 6 s on 1 vCPU (Intel Xeon).", "phonopy, phonon dispersion from given force constants (16 atoms): 1 s on 1 vCPU (Intel Xeon).", "Together these used 61 vCPU-hours."]}}